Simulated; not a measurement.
{"formula": "ScPdGa2", "space_group": "Pnma", "property": "plasma frequency and Fermi velocity", "method": {"name": "r²SCAN", "program": "The DFT code and BoltzTraP2 26.3.1", "known_error": "In our tests on 28 metals, its plasma frequencies missed the measured ones by 13% in the median and were mostly too high, most of all in the magnets Fe and FeSn, at 1.7 and 2.6 times the measured."}, "notes": ["BoltzTraP2 interpolated the bands from 360 irreducible k-points. The sums over the Fermi surface are at 300 K, without spin–orbit coupling. The plasma frequency is Drude's, unscreened. All electrons are taken to have one mean free path λ, which isn't calculated. Correlations that make electrons heavier are left out."], "structure": {"cell": {"a": 6.561, "b": 4.069, "c": 10.024}, "sites": [["Sc", "4c", 0.2477, 0.25, 0.172], ["Pd", "4c", 0.445, 0.25, 0.8988], ["Ga", "4c", 0.0598, 0.25, 0.8427], ["Ga", "4c", 0.2786, 0.25, 0.4643]], "relaxed_in": "r²SCAN", "starting_structure": "a calculated one from the Alexandria database"}, "values": {"plasma_frequency_eV": 3.68, "rms_fermi_velocity_1e5_m_per_s": 5.04, "resistivity_times_mean_free_path_1e-16_ohm_m2": 18.7, "lowest_plasma_frequency_eV": 2.76, "highest_plasma_frequency_eV": 4.94, "resistivity_times_mean_free_path_along_best_axis_1e-16_ohm_m2": 10.2, "resistivity_times_mean_free_path_along_worst_axis_1e-16_ohm_m2": 35.9}, "ground_state": {"method": "r²SCAN", "program": "dft", "energy_above_hull_meV_per_atom": 9, "magnetic_order": "none"}, "notes_on_the_results": {"notes": ["The plasma frequency is 4.94 eV along b, 2.95 along a and 2.76 along c, with a root mean square of 3.68. On their own k-mesh, these sums have 0.34 states per eV and atom at the Fermi level.", "The resistivity times λ is 10.2 × 10⁻¹⁶ Ω m² along b, 29.3 along a and 35.9 along c, with a harmonic mean of 18.7.", "The remaining notes are on the crystal's structure and ground state.", "The crystal lies 9 meV per atom above another structure of this formula, one built by analogy with a form of LuPdGa₂, in space group Cmcm."]}, "run_times": {"this_property": ["r²SCAN single point with band energies, 5 runs (16 atoms, 168 k-points): from 7 s (bands at 65 k-points) to 49 s (bands at 320 k-points) on 16 vCPUs, summing to 2.8 min.", "BoltzTraP2, band interpolation and Boltzmann transport, 3 runs (16 atoms): from 2 s (7 bands, 65 irreducible k-points) to 3 s (8 bands, 360 irreducible k-points) on 4 vCPUs (AMD EPYC), summing to 8 s.", "Together these used 45 vCPU-minutes."]}}